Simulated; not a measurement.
{"formula": "BaTi2O5", "space_group": "Pnma", "property": "point defect", "of": {"defect": "Ti vacancy", "site": ["Ti", "4c", 0.1468, 0.25, 0.5923]}, "method": {"name": "r²SCAN supercell at one k-point, searched from several starting structures in PBEsol, corrected for its size, and set against HSE06's band edges", "program": "VASP 6.6.1, with our DFT code for the band edges and the permittivity, our DFT code for the search for higher spins, and pydefect 0.10.1 for the correction", "known_error": "This sort of defect wasn't checked systematically, but donors' levels deeper than 0.1 eV were 0.4 eV from measured ones on average, and anion vacancies' 0.6 eV; formation energies were 0.5 eV off for Schottky and Frenkel pairs, nearly all in halides, and a like calculation of neutral oxygen vacancies was 0.8 eV off."}, "notes": ["At a charge of −2 or above, the vacancy's holes can bond the anions around it in many ways. So further starting structures brought those anions together, or moved one towards the empty site. The most promising new structures, if any, were also relaxed in r²SCAN, and count where it finds them clearly lower. A still lower one isn't ruled out.", "The remaining notes are on the crystal's structure and ground state.", "In a wide-gap oxide of Ti, V, Nb, Ta, Mo or W, the gap in r²SCAN is typically 0 to 15% below the measured edge of absorption, by our tests."], "caution": "Some of these results are doubtful; see the notes after them.", "values": {"host_band_gap_eV": 4.54, "stable_charges": null, "transition_levels": [{"charges": "+4/+3", "above_valence_band_eV": null, "below_conduction_band_eV": null}, {"charges": "+3/+2", "above_valence_band_eV": 0.84, "below_conduction_band_eV": 3.69}, {"charges": "+2/+1", "above_valence_band_eV": 0.93, "below_conduction_band_eV": 3.61}, {"charges": "+1/0", "above_valence_band_eV": 1.24, "below_conduction_band_eV": 3.3}, {"charges": "0/-1", "above_valence_band_eV": 2.01, "below_conduction_band_eV": 2.53}, {"charges": "-1/-3", "above_valence_band_eV": 2.63, "below_conduction_band_eV": 1.9}, {"charges": "-3/-4", "above_valence_band_eV": 2.64, "below_conduction_band_eV": 1.9}], "formation_energy_with_fermi_level_at_valence_band_top_eV": {"+4": null, "+3": 1.46, "+2": 2.3, "+1": 3.23, "0": 4.46, "-1": 6.47, "-2": 9.13, "-3": 11.74, "-4": 14.38}, "formation_energy_with_fermi_level_in_mid_gap_eV": 4.2, "growth_for_these_energies": {"favours_the_defect": "most", "chemical_potentials_from_elements_at_0_K_eV": {"Ti": -7.92}, "in_equilibrium_with": ["O₂ gas at 1000 K and 1 bar", "solid BaTiO₃ from the Materials Project", "solid Ba₄Ti₁₃O₃₀ from the Materials Project"]}, "opposite_growth": {"chemical_potentials_from_elements_at_0_K_eV": {"Ti": -2.37}, "in_equilibrium_with": ["solid BaTiO₃ from the Materials Project", "solid Ba₄Ti₁₃O₃₀ from the Materials Project", "solid Ba₄Ti₁₂O₂₇ from the Materials Project"], "adds_to_formation_energy_eV": 5.56}, "unpaired_electrons": {"+4": 2, "+3": 1, "+2": 0, "+1": 1, "0": 0, "-1": 1, "-3": 1, "-4": 0}}, "structure": {"cell": {"a": 10.304, "b": 3.919, "c": 10.913}, "sites": [["Ba", "4c", 0.05, 0.25, 0.177], ["Ti", "4c", 0.1468, 0.25, 0.5923], ["Ti", "4c", 0.2662, 0.25, 0.8974], ["O", "4c", 0.0996, 0.25, 0.9246], ["O", "4c", 0.1992, 0.25, 0.417], ["O", "4c", 0.2654, 0.25, 0.7201], ["O", "4c", 0.3258, 0.25, 0.0694], ["O", "4c", 0.4893, 0.25, 0.8508]], "relaxed_in": "r²SCAN", "starting_structure": "a calculated one from the Materials Project"}, "ground_state": {"method": "r²SCAN", "program": "our DFT code", "energy_above_hull_meV_per_atom": 1, "magnetic_order": "none"}, "notes_on_the_results": {"notes": ["Charges from +4 to −4 were calculated, in a supercell of 96 atoms whose images lie 10.3 Å apart. There, at one mean-value k-point, away from Γ, VASP relaxed 75 defect structures with PBEsol, and then, with r²SCAN, the best at each charge that the defect held. A relaxation stops, often at its first step in the second functional, once it is predicted to gain under 4 meV more in the first or 8 meV in the second, and that gain is counted. One that runs out of steps may have up to 50 meV left. The size correction (after Kumagai and Oba) uses a static permittivity of 15 to 25 by axis. Of two sites it is on the one that is lowest at a charge of −4, by 0.88 eV in PBEsol. Its other charges were started only there, and on another site its levels may differ.", "Aligned by the mean electrostatic potential, HSE06's valence-band top lies 0.69 eV below r²SCAN's, and its conduction-band bottom 0.57 eV above r²SCAN's, whose gap is 3.28 eV with the supercell's settings. Unless it is said below, a deep level stays put while those edges move, so its depth changes by that edge's shift.", "The level (−1/−3) takes more than one electron at once, but there the charge −2 lies 0.02 eV higher, so near that a negative U isn't shown.", "At a charge of −4, its 5 nearest O (at first 1.74 to 2.00 Å away) move by 0.1 to 0.4 Å outwards. At a charge of −3, with one unpaired electron and 79% of the atoms' spin on one O, its 5 nearest O (at first 1.74 to 2.00 Å away) move by 0.1 to 0.4 Å outwards. At a charge of −1, with one unpaired electron and 92% of the atoms' spin on two O, one O atom nearby moves 1.4 Å, and then has 1 O at 1.34 Å. At a charge of 0, one O atom nearby moves 1.8 Å, into the empty site, and then has 2 O at 1.45 to 1.47 Å. At a charge of +1, with one unpaired electron and 87% of the atoms' spin on three O, one O atom nearby moves 1.9 Å, into the empty site, and then has 2 O at 1.35 Å.", "At a charge of −2 it or the atoms near it can rearrange, but the best such structure that was found seems to miss being stable by 0.02 eV (which isn't settled) where it comes nearest: one O atom nearby moves 2.4 Å, into the empty site, and then has 1 O at 1.45 Å.", "These energies put the crystal 1 meV per atom above its competing phases of other formulas, which is within the functional's error, so it is taken as level with them, which narrows the chemical potentials' range or fixes them.", "Where a closed shell's last filled and first empty orbitals lay close in energy and were at least partly localised, our DFT code relaxed it in r²SCAN both without spin and as a triplet. For the charge of +4, where they lay 0.05 eV apart, the triplet was then relaxed in VASP too, and there it lies 0.28 eV lower than the closed shell, and so takes its place. No state with opposed spins and no net moment was sought.", "At a charge of 0 the defect can capture an electron from the conduction-band bottom, which frees 2.53 eV. Its luminescence isn't settled, since with the atoms held the charge of −1 didn't stay on the defect, so these numbers are only for information. The atoms then move, by 5.9 amu^½ Å in mass-weighted distance, and give 2.26 eV to phonons, so the emission peaks at 0.27 eV. Of that relaxation, 0.14 eV is the correction for the cell's size, mostly for the ions' polarisation beyond it. The motion and its forces are only those within the cell. By the forces that set off that motion, the phonons' mean energy is 11 meV, and so the Huang–Rhys factor is 208. That makes the band 0.37 eV wide at half its height in the cold, and 0.81 eV at 300 K. The two states' parabolas cross 0.01 eV up, which is the classical barrier to capture without light. Any error in HSE06's gap passes into these energies.", "This method gives each carrier all of its band edge's move from r²SCAN to HSE06, or none of it, though a carrier may really take a part. Carriers that several atoms near the defect share are given none, which may leave the calculated state too low at a charge of +4, +3 and +1. So the energy at a charge of +4 turns on that, and isn't settled. That leaves the list of stable charges and the level (+4/+3) unsettled.", "These numbers aren't settled, and are only for information. The charges that came out stable are +4, +3, +2, +1, 0, −1, −3 and −4. With the Fermi level at the valence-band top, the formation energy came out at 0.97 eV at a charge of +4. Counted from the valence-band top, the runs put the level (+4/+3) at 0.48 eV.", "O₂ is taken as no richer than at 1000 K and 1 bar, and all else is at 0 K. With the Fermi level less than 0.94 eV below the conduction-band bottom its energy is below zero, so it would form until it had pushed the Fermi level back.", "The size correction reaches 1.9 eV, so the energy at a charge of −4 is less sure. By this method, the last hole at a charge of +4 is bound hardly more deeply, if at all, than one that traps itself in the perfect crystal, which gains 0.64 eV with its self-interaction avoided. So it may belong or pass to the host, and that charge may not be stable. The charge +2 is stable by only 0.04 eV, which is within this method's error, so it may not be stable at all. Its structure at a charge of +4, +3 and +2 isn't described here, and may differ by bonds that are broken or made. Only the nearest neighbours are listed, so longer bonds may be left out. In such a compound of Ti, HSE06's gap may be too wide as well as too narrow, and the levels' depths err with it. The edges' error also passes into the formation energies of charged states, and of those with a shallow or localised carrier."]}, "run_times": {"this_property": ["Our DFT code, r²SCAN single point (32 atoms, 24 k-points): 22 s on 4 vCPUs (AMD EPYC).", "Our DFT code, HSE06 single point with band energies (32 atoms, 12 k-points, bands at 1 k-point): 1.8 min on 16 vCPUs (AMD EPYC).", "Our DFT code, r²SCAN single point with band energies (32 atoms, 48 k-points, bands at 4 k-points): 11 s on 16 vCPUs (AMD EPYC).", "Our DFT code, r²SCAN DFPT Γ-point phonons, permittivity and Born charges with their ground state (32 atoms, 24 k-points, further k-points of its own for the field's response): 1.7 min on 16 vCPUs (AMD EPYC).", "pydefect, finite-size charge corrections, 74 runs: 2 to 4 s each on 4 vCPUs, summing to 3.2 min.", "Our DFT code, r²SCAN relaxation of a supercell's atoms, to compare its spins, 2 runs (95 atoms, 1 k-point): 5.2 min (7 steps) and 8.2 min (spin-polarised, 6 steps) on 4 vCPUs (Intel Xeon).", "Its runs, timed or not, include those on the perfect crystal, and any on an element, but not those behind its hull of competing phases."]}}